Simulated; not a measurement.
{"formula": "Gd3AuO6", "space_group": "P-1", "property": "electronic permittivity and Born charges", "method": {"name": "HSE06 perturbation theory, with the ions held, on the structure from r²SCAN, in its magnetic order", "program": "dft", "known_error": "In our tests of HSE06 on 15 magnetic insulators, beside four in which it gave no value or didn't finish, the electronic permittivity was typically 6% from the measured one, and no crystal's mean error was much over 10%, except in two compounds of Eu, whose values were 20 and 51% too high."}, "notes": ["The indices and the reflectance, at normal incidence, hold well below the gap and above the vibrations, and the polarisability is by Clausius and Mossotti's relation. A single permittivity is a mean over directions, and the single index and the reflectance follow from the mean electronic permittivity. The principal indices are listed lowest first, and the birefringence is their spread.", "Tensors have x along a and y in the plane of a and b, and a Born tensor is that of the atom at its site's listed position, with a row for each direction of the field. An element's sites are numbered in the structure's order.", "The structure's stability wasn't tested in HSE06.", "The values leave out spin–orbit coupling.", "The remaining notes are on the crystal's structure and ground state.", "The gap in r²SCAN is typically 20 to 30% too narrow, by our tests.", "r²SCAN can choose the wrong magnetic order, or give one to a crystal that really has none."], "structure": {"cell": {"a": 3.665, "b": 5.588, "c": 7.062, "alpha": 90.45, "beta": 102.84, "gamma": 91.15}, "sites": [["Gd", "1a", 0, 0, 0], ["Gd", "2i", 0.3898, 0.4708, 0.7346], ["Au", "1b", 0, 0, 0.5], ["O", "2i", 0.1277, 0.7955, 0.2918], ["O", "2i", 0.1587, 0.3059, 0.3876], ["O", "2i", 0.4811, 0.7438, 0.9759]], "relaxed_in": "r²SCAN", "starting_structure": "a measured one from the Crystallography Open Database"}, "values": {"electronic_permittivity": 4.45, "refractive_index": 2.11, "principal_refractive_indices": [1.954, 2.134, 2.231], "birefringence": 0.277, "reflectance_below_the_gap": 0.127, "electronic_polarisability_Å3_per_formula_unit": 18.0, "electronic_permittivity_tensor": [[4.07, 0.11, -0.34], [0.11, 4.96, 0.02], [-0.34, 0.02, 4.32]], "born_charges_e": [{"site": "Gd1", "mean": 4.04, "tensor": [[4.37, 0.2, -0.39], [0, 3.51, -0.29], [-0.02, -0.67, 4.24]]}, {"site": "Gd2", "mean": 4.06, "tensor": [[3.68, -0.03, 0.09], [0.06, 4.59, 0.02], [0.02, 0.25, 3.9]]}, {"site": "Au", "mean": 1.98, "tensor": [[1.09, 0.17, -0.97], [0.15, 3.08, 0.29], [-1.07, 0.37, 1.77]]}, {"site": "O1", "mean": -2.24, "tensor": [[-2.01, 0.21, 0.38], [0.37, -2.38, -0.46], [0.39, -0.31, -2.32]]}, {"site": "O2", "mean": -2.18, "tensor": [[-1.98, -0.41, 0.04], [-0.58, -2.78, 0.63], [0.1, 0.44, -1.78]]}, {"site": "O3", "mean": -2.65, "tensor": [[-2.42, 0.05, 0.17], [0.07, -2.72, -0.2], [0.03, -0.23, -2.8]]}]}, "ground_state": {"method": "r²SCAN", "program": "dft", "energy_above_hull_meV_per_atom": 0, "magnetic_order": "antiferromagnetic"}, "run_times": {"this_property": ["HSE06 single point (20 atoms, 18 k-points, spin-polarised): 37 s on 16 vCPUs (Intel Xeon).", "HSE06 DFPT permittivity and Born charges with their ground state (20 atoms, 18 k-points, further k-points of its own for the field's response, spin-polarised): 12 min on 32 vCPUs (Intel Xeon).", "Together these used 6.4 vCPU-hours."]}}